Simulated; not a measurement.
{"formula": "Cs2NaIrF6", "space_group": "Fm-3m", "property": "band gap", "method": {"name": "HSE06, without phonons or spin–orbit coupling, but for the values that name the coupling", "program": "dft", "known_error": "We have no test on such crystals, and in our tests on nine compounds of Pd, Pt or Ir without moments, none an oxide, fluoride or chloride, HSE06 missed the measured gap by 0.3 eV on average, either way."}, "notes": ["If this gap lies between the filled and the empty d levels of Ir, excitations within that shell can absorb light far below it.", "The change that spin–orbit coupling makes to the gap is from HSE06 made self-consistent with it."], "values": {"band_gap_eV": 4.46, "gap_type": "direct", "valence_top_at": "X", "conduction_bottom_at": "X", "least_direct_gap_eV": 4.46, "band_gap_with_spin_orbit_eV": 4.16, "least_direct_gap_with_spin_orbit_eV": 4.16}, "structure": {"cell": {"a": 8.751}, "sites": [["Cs", "8c", 0.25, 0.25, 0.25], ["Na", "4a", 0, 0, 0], ["Ir", "4b", 0.5, 0.5, 0.5], ["F", "24e", 0.268, 0, 0]], "relaxed_in": "r²SCAN", "starting_structure": "a calculated one from the Materials Project"}, "ground_state": {"method": "r²SCAN", "program": "dft", "energy_above_hull_meV_per_atom": 0, "band_gap_eV": 2.84, "band_gap_with_spin_orbit_eV": 2.53, "magnetic_order": "none"}, "run_times": {"this_property": ["HSE06 single point (10 atoms, 4×4×4 k-mesh): 12 s on 16 vCPUs (Intel Xeon).", "HSE06 single point with band energies (10 atoms, 3×3×3 k-mesh, bands at 1 k-point): 7 s on 16 vCPUs (Intel Xeon).", "HSE06+SOC single point with band energies (10 atoms, 3×3×3 k-mesh, bands at 1 k-point): 26 s on 16 vCPUs (AMD EPYC).", "Together these used 12 vCPU-minutes."]}}